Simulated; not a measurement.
{"formula": "CsSbPo2", "space_group": "P2_1/c", "property": "doping limits", "method": {"name": "r²SCAN+rVV10 supercells of the charged native defects, at one k-point, corrected for their size, and set against HSE06's band edges", "program": "VASP 6.6.1, with our DFT code for the band edges and the permittivity, and pydefect 0.10.1 for the correction", "known_error": "Where two crystals' limits differed by 0.75 eV or more, the one with the lower value had reached the higher measured carrier density in 26 of 26 p-type pairs, mostly against three oxides, and 36 of 47 n-type ones, and in wide gaps the limits can be too hopeful by 0.7 eV or more."}, "notes": ["The limits are from vacancies of Cs, Sb and Po; interstitial Cs, Sb and Po; the antisites Po on Cs, Po on Sb, Cs on Po, Sb on Cs, Cs on Sb and Sb on Po. Net charges are in brackets, with any spin. With its electrons paired, each is taken at its usual charges, or, if it has none, at growing charges of both signs, up to one that is too great for it, and beyond 4 only as far as its ions' full charges lead. Unpaired electrons are tried where one of those states has a level for them. A listed state needn't be the defect's stable one anywhere in the gap, and at a high charge may include carriers that the host traps beside it. The supercell has 48 atoms, and its images lie 11.1 Å apart. There, at one mean-value k-point, away from Γ, VASP relaxed 54 defect structures with PBEsol, and then, with r²SCAN+rVV10, each defect's best at each charge that it held. A relaxation stops, often at its first step in the second functional, once it is predicted to gain under 4 meV more in the first or 8 meV in the second, and that gain is counted. One that runs out of steps may have up to 50 meV left. The size correction (after Kumagai and Oba) uses a static permittivity of 10 to 34 by axis.", "A limit is the Fermi level at which the first of these native defects costs nothing, and says nothing of whether a dopant dissolves or is shallow.", "The remaining notes are on the crystal's structure and ground state.", "Rough estimates, from structures that learned potentials relaxed, put some other structures of this formula higher, and DFT didn't calculate them.", "Nearly all the compounds of Po from which the hull is built are copies of like elements' compounds, so a missing competing phase is likelier than usual.", "The ground state's band edges weren't searched for again with spin–orbit coupling, so its gap with that may be too wide. The ground state's two gaps alone don't show whether spin–orbit coupling has inverted the bands.", "Without spin–orbit coupling, the gap in r²SCAN+rVV10 of a compound of Pb, Bi or Po can be far wider than the real one, as it is in PbTe and Bi₂Te₃.", "With spin–orbit coupling a gap in r²SCAN+rVV10 is usually too narrow, unless the bands are inverted, so it needn't be nearer the real one than the gap without."], "caution": "Some of these results are doubtful; see the notes after them.", "structure": {"cell": {"a": 7.769, "b": 11.117, "c": 8.245, "beta": 103.47}, "sites": [["Cs", "4e", 0.1905, 0.0479, 0.2784], ["Sb", "4e", 0.4099, 0.6716, 0.3715], ["Po", "4e", 0.1449, 0.7564, 0.5354], ["Po", "4e", 0.3229, 0.0782, 0.7883]], "relaxed_in": "r²SCAN+rVV10", "starting_structure": "a guess, made by putting other elements into another crystal's structure, with its cell estimated from like compounds, by learned potentials and a fit to DFT's volumes"}, "values": {"host_band_gap_eV": 0.75, "p_type_limit_above_valence_band_eV": null, "n_type_limit_below_conduction_band_eV": null, "growth_for_these_limits": "the only one that competing phases leave"}, "ground_state": {"method": "r²SCAN+rVV10", "program": "our DFT code", "energy_above_hull_meV_per_atom": 20, "magnetic_order": "none"}, "notes_on_the_results": {"notes": ["Aligned by the mean electrostatic potential, HSE06's valence-band top lies 0.17 eV below r²SCAN+rVV10's, and its conduction-band bottom 0.10 eV above r²SCAN+rVV10's, whose gap is 0.48 eV with the supercell's settings. These values leave out spin–orbit coupling, which narrows the ground state's gap by 0.19 eV. The chemical potentials are bounded by the crystal's competing phases, calculated in our DFT code with r²SCAN+rVV10 at 0 K. Any lower form of its own formula is ignored. These energies put the crystal 20 meV per atom above its competing phases of other formulas, which is within the functional's error, so it is taken as level with them, which narrows the chemical potentials' range or fixes them.", "p-type limit: not settled, since the whole cell rearranged around interstitial Sb (5+), interstitial Sb (3+), one form of Po on Cs (3+) and Sb on Cs (4+), which might pin first. The structures that did settle put it at 0.05 eV or more, counted from the valence-band top into the gap. With the Fermi level at that value, Sb on Cs (2+) costs nothing. This is with chemical potentials, counted from the elements at 0 K, of −1.96 eV for Cs, 0.00 eV for Sb and −0.06 eV for Po, in equilibrium with elemental Sb, solid Cs₂Po₃ (structure by analogy) and solid Cs₂Po₅ (structure by analogy). The limit depends on how stable solid Cs₂Po₃ and solid Cs₂Po₅ really are, for which only a predicted structure was used.", "In that growth, with the Fermi level at the valence-band top, the formation energies, in the order in which the donors would pin it, are −0.10 eV for Sb on Cs (2+), −0.05 eV for Cs on Po (3+), 0.02 eV for the Po vacancy (2+), 0.13 eV for Cs on Po (2+, spin 1/2), 0.08 eV for Po on Sb (+), 0.30 eV for Po on Cs (3+), 0.64 eV for Po on Cs (4+, spin 1/2), 0.83 eV for Po on Cs (2+, spin 1/2), 0.44 eV for the Po vacancy (+, spin 1/2), 0.59 eV for Cs on Po (+), 0.66 eV for Po on Cs (+), 0.69 eV for interstitial Cs (+) and 0.69 eV for Sb on Cs (+, spin 1/2). Where a defect costs more at a greater charge, by these energies it never takes that charge with the Fermi level in the gap. Sb on Cs (2+) has 5 Po at 2.91 to 4.55 Å, 3 Sb at 4.14 to 4.60 Å and 1 Cs at 4.71 Å, where Cs had 5 Sb at 3.85 to 4.85 Å, 9 Po at 3.91 to 4.41 Å and 1 Cs at 4.96 Å (of which 2 Sb are now 4.36 to 5.75 Å away and 4 Po are now 4.30 to 5.12 Å away), and lies 1.1 Å off the site, and one Po atom has moved 1.2 Å towards the defect's site.", "n-type limit: not settled, since the whole cell rearranged around the Sb vacancy (2−) and interstitial Po (2−), which might pin first. The structures that did settle put it at −0.27 eV or more, counted from the conduction-band bottom into the gap. Only with the Fermi level at that value would the Sb vacancy (3−) cost nothing. This is in the same growth.", "In that growth, with the Fermi level at the conduction-band bottom, the formation energies, in the order in which the acceptors would pin it, are 0.82 eV for the Sb vacancy (3−), 0.90 eV for Po on Cs (3−), 0.87 eV for Cs on Sb (2−), 0.91 eV for Po on Cs (2−, spin 1/2), 0.52 eV for Sb on Po (−), 0.63 eV for the Cs vacancy (−), 0.68 eV for Po on Cs (−) and 1.57 eV for the Po vacancy (2−). Where a defect costs more at a greater charge, by these energies it never takes that charge with the Fermi level in the gap. Around the Sb vacancy (3−), its 4 nearest Po (at first 2.87 to 3.25 Å away) move by up to 0.7 Å outwards and 0.5 Å inwards.", "Interstitial Cs (2+) and Cs on Sb (−) are left out, since each doesn't hold that charge here, and takes electrons from the valence band or from distant atoms. The Po vacancy (−) and Cs on Po (−) are left out, since each doesn't hold that charge here, and gives electrons to the conduction band or to distant atoms. Whether a defect holds a charge was tested only in PBEsol or r²SCAN, so a state that is left out might be held with the Fermi level between r²SCAN's band edge and HSE06's. A hole or an electron in a wide orbital that is made of a band's own states is taken to move with that band's edge from r²SCAN to HSE06. The formation energies above include that change, which is 0.17 eV for Po on Cs (2+, spin 1/2), 0.17 eV for Po on Cs (4+, spin 1/2) and 0.20 eV for the Po vacancy (2−)."]}, "run_times": {"this_property": ["Our DFT code, r²SCAN single point (16 atoms, 12 k-points): 47 s on 4 vCPUs (Intel Xeon).", "Our DFT code, r²SCAN single point (16 atoms, 60 k-points): 35 s on 16 vCPUs (Intel Xeon).", "Our DFT code, r²SCAN single point with band energies, 3 runs (16 atoms, 45 k-points): from 19 s (bands at 4 k-points) to 62 s (bands at 100 k-points) on 16 vCPUs (Intel Xeon), summing to 2.1 min.", "Our DFT code, HSE06 single point with band energies (16 atoms, 20 k-points, bands at 5 k-points): 4.0 min on 32 vCPUs (AMD EPYC).", "Our DFT code, r²SCAN DFPT Γ-point phonons, permittivity and Born charges with their ground state (16 atoms, 60 k-points): 2.4 h on 16 vCPUs (Intel Xeon).", "pydefect, finite-size charge corrections, 76 runs: 2 to 4 s each on 4 vCPUs, summing to 3.7 min.", "Its runs, timed or not, include those on the perfect crystal, and any on an element, but not those behind its hull of competing phases."]}}